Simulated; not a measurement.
{"formula": "AgAuSn", "space_group": "R-3m", "property": "optical response and colour of a metal", "method": {"name": "r²SCAN", "program": "dft", "known_error": "In our tests on 21 metals, its reflectance near 633 nm missed the measured one by 4 percentage points in the median, but by 19 to 28 in copper, TiN and AuAl₂, and in an earlier test by 38 in VN."}, "notes": ["The spectrum is that of independent particles, without local fields or spin–orbit coupling. The free electrons' damping isn't calculated, but taken as 0.1 eV. The transitions between bands are smeared by 0.1 eV, and their lifetimes, which would smooth peaks and dips, are left out.", "A reflectance is a flat surface's at normal incidence, and the colour is that of its mirror reflection in daylight. They and ε are means over polarisations. The film is free-standing and has that mean ε, and the sunlight is AM1.5G. The sphere is far smaller than the wavelength, and a value for a range is a mean over photon energy. The dip is the lowest clear local minimum from 390 to 750 nm, and its place is only rough.", "r²SCAN puts the filled d bands of Ag and Au too high, so any transitions from them begin too low, in a true metal by some tenths of an eV.", "The lowest plasmon is taken as the first energy at which ε₁ rises through zero with an ε₂ under 2, or under 5 if that zero is sharp. The strongest peak of energy loss can lie far higher. Over 8 eV ε₁ often grazes zero, so the plasmon can be many eV wide, and another zero could have counted. Its energy hasn't been tested against measurement."], "structure": {"cell": {"a": 4.573, "c": 21.606}, "sites": [["Ag", "3a", 0, 0, 0], ["Ag", "3b", 0, 0, 0.5], ["Au", "6c", 0, 0, 0.1256], ["Sn", "6c", 0, 0, 0.2617]], "relaxed_in": "r²SCAN", "starting_structure": "a calculated one from the Alexandria database"}, "values": {"unscreened_plasma_energy_of_free_electrons_eV": 5.65, "least_unscreened_plasma_energy_over_polarisations_eV": 4.61, "polarisation_of_plasmon_and_onset": "across c", "lowest_plasmon_eV": 11.15, "interband_onset_eV": null, "reflectance_percent": {"450 nm": 55, "550 nm": 55, "633 nm": 62, "650 nm": 63}, "permittivity_at_633_nm": {"ε1": -8.9, "ε2": 15}, "dip_in_reflectance": {"wavelength_nm": 490, "reflectance_percent": 52}, "interband_ε2": {"0.5 eV": 38, "0.75 eV": 44, "1 eV": 41, "1.25 eV": 38, "1.5 eV": 25, "2 eV": 14, "3 eV": 15, "5 eV": 4.7}, "plasmonic_quality_−ε1/ε2_at_633_nm": 0.58, "colour_CIELAB": {"L*": 80, "a*": 5, "b*": 2, "C*": 5}, "sunlight_absorbed_by_an_opaque_piece_percent": 34, "daylight_through_a_10_nm_film_percent": 31, "width_of_hyperbolic_range_eV": 0.0, "absorption_of_a_small_sphere_in_water_um2_per_um3": {"400 to 700 nm": 17, "700 to 1350 nm": 4.3}, "mean_interband_ε2_from_800_to_2500_nm": 39}, "ground_state": {"method": "r²SCAN", "program": "dft", "energy_above_hull_meV_per_atom": 75, "magnetic_order": "none"}, "notes_on_the_results": {"notes": ["The free electrons' plasma energy is 5.65 eV (6.1 across c and 4.6 along c). The plasmon is given for light polarised across c, where the crystal conducts best. With the transitions between bands, the lowest plasmon lies at 11.15 eV, where that polarisation's ε₁ rises through zero and ε₂, with the free electrons' part, is 1.4.", "Up to 8 eV, the mean ε₂ of the transitions between bands has local peaks of 48 at 0.7 eV and 18 at 2.8 eV. For light polarised across c, the ε₂ of the transitions between bands is already over 1 at 0.3 eV, the lowest energy that is looked at, so no onset is given. A clear window, in which it stays under 1 just above the plasmon, is looked for only where the plasmon lies under 5 eV.", "At 633 nm, by axis, ε is −12 + 17i across c and −2.1 + 12i along c. Depending on the polarisation, it reflects 68% across c and 49% along c, a contrast of 19 points.", "The absorption of a small sphere of it in water has no strong, clear peak between 0.5 and 5 eV, but rises to 112 μm² per μm³ by 5 eV. The sphere's plasmon needs ε₁ near −3.5 and a small ε₂.", "From 2.10 eV to 2.72 eV, ε₁ is negative for one polarisation and positive for another. But to count as hyperbolic it has to be larger in size than ε₂ in both, and no such range is 0.05 eV wide. Within that stretch it comes nearest at 2.38 eV, where ε is −7.1 + 12i across c and 6.9 + 12i along c."]}, "run_times": {"this_property": ["r²SCAN single point with independent-particle optics (6 atoms, 500 k-points, 91 bands, k·p interpolation between the k-points): 69 s on 4 vCPUs (Intel Xeon)."]}}